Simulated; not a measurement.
{"what": "the N 1s, Zn 2p, Ga 2p and O 1s XPS lines at a defect", "defect": "a vacancy of O", "passivant": "N", "place": "2.3 Å into the amorphous InGaZnO₄ from interface 1, amorphous InGaZnO₄ under amorphous SiO₂", "stack": "amorphous SiO₂ on amorphous InGaZnO₄ (model 2)", "series": ["XPS lines: the passivants of one O vacancy (at O106, a vacancy of O) in a stack of amorphous SiO₂ on amorphous InGaZnO₄ (model 2), by the passivant"], "model": "The clean cell has 245 atoms and is 11.0 × 11.0 Å in the plane. It repeats 14 Å of amorphous InGaZnO₄ and 13 Å of amorphous SiO₂, with no vacuum. The periodic stack has 14 Å of amorphous InGaZnO₄ and 13 Å of amorphous SiO₂, with two abrupt interfaces and no hydrogen. Both glasses were melted and quenched together, with walls to keep their cations from mixing, on the learned potential NEP89, and then annealed on the learned potential PET-MAD, while a restraint kept the layers from polarising along the normal. This one was chosen from 8 that r²SCAN relaxed, by their energies, gaps, built-in fields and odd coordinations. r²SCAN aged it by keeping whichever of 280 local disturbances lowered it, and relaxed its atoms and its period at a fixed area. It is one model of many possible local structures.", "method": "XPS binding energies by ΔSCF in VASP 6.6.1, with plane waves to 420 eV and PAW potentials, in the screened hybrid HSE06, the meta-GGA r²SCAN and the GGA PBEsol, each self-consistent. A binding energy is the total energy with one core electron taken from one atom, less the ground state's, with the atoms held. The valence electrons relax about the hole. The hole is spherical and has no spin, and the other core electrons are frozen, so there are no multiplets, spin–orbit splittings, satellites or widths. The structures were relaxed beforehand in our DFT code's HSE06. The runs have the one k-point (¼, ¼, ¼). The electron leaves the cell, and the hole's periodic images are removed by this study's own solution of Komsa and Pasquarello's model, with the layers' calculated optical permittivities. That leaves a lone hole at its nearest interface, with the thick layer on each side going on for ever, and with any layer of under 8.5 Å between them as it is. No layer has free carriers. The defect has the lowest form that a search found near its site, from starts that were built by rule or proposed by learned potentials. It's named as it was built, and its bonds show what it became. Only a few of the added and near atoms have a hole. Most near ones were picked for a bond to an added atom or for the largest change of their potential in our DFT code, so they aren't typical. Each charge has the spin that a search for lower electronic states found in our DFT code, and keeps it with the hole. Of the charges that stayed at the defect, those given are up to three that HSE06 has lowest as the Fermi level crosses the upper half of the gap of amorphous InGaZnO₄, with the one at its top, and the neutral one of a bare O vacancy. None under −4 was tried, and those over +4 only for some impurities and added protons. The defect's own images are removed by that model too, with static permittivities, and its cell is lined up with the clean stack at the far atoms. The PAW files are Ga_d, In_d, N, O, Si_GW and Zn. VASP's warning from BRMIX comes once, as a charged cell's run starts from neutral atoms' densities, and is harmless there. Where mixing didn't settle, a run went on by direct minimisation, and any error from FEXCP is that first try's.", "known_errors": "Against measurements, this study's HSE06 values (r²SCAN's at metals) were off on average by 0.32 eV (28.4%) in 55 shifts of atoms at interfaces or defects (with the right sign in 50 of the 51 of 0.3 eV or more), 0.33 eV (12.1%) in 16 shifts between layers (with the right sign in 16 of the 16 of 0.3 eV or more) and 0.42 eV (42% of a typical shift of 1 eV) in 38 lines counted from another element's or from a metal's Fermi level. Our marks are 25% with nine right signs in ten for each of the first two groups, and 0.5 eV for the third. By those, the first misses. Without GeO₂'s values, whose miss led us to change Ge's PAW file, the first group was 0.29 eV (26.6%) off, and the first misses. 49 more measured values have no calculated one. A measured peak's assignment to a bonding is itself often inferred, and some were measured on another shell, as Ga's and Ge's 3d. Of the shifts in the first two groups, Ga's 6 were 0.39 eV (55%) off, too small; O's 12 were 0.50 eV (32.1%) off. As a test of the frozen core, HSE06's shifts between gas molecules were set against all-electron ΔSCF in PySCF: N 1s was, on average over 5 shifts, 0.07 eV (2%) off; Zn 2p was, on average over 2 shifts, 0.07 eV (5%) too small; Ga 2p was, on average over 2 shifts, 0.08 eV (5%) too large; O 1s was, on average over 15 shifts, 0.02 eV (1%) off. In r²SCAN, a cell of twice the area moved six shifts in three clean stacks by up to 0.04 eV (4% of a shift of 1 eV), and a 4 × 4 mesh of k-points by up to 0.01. A shift between two layers includes this model's interface dipole. Its error can only be judged from the band offsets, which have the functional's own error too. In our DFT code's HSE06 its barrier for holes from amorphous InGaZnO₄ into amorphous SiO₂, as a mean over its interfaces, is 0.48 eV (30%) under one laboratory's measurement. Over this study's defects the size checks average 0.02, 0.03 and 0.07 eV at charges 0, ±1 and ±2 (about 9, 3 and 6% of the initial-state changes), though far-reaching forms have none. At ±3 and ±4, where few have one, the correction for the defect's images averages 0.4 eV (25%). No higher charge has one, so those are the least sure. ", "notes": ["With the defect in charge +5, Ga19 lies 1.4 Å from its own site in the clean stack; O113 lies 2.9 Å from its own site in the clean stack; O113 has moved onto the site of O106; 39 bonds beyond the defect's own atoms have formed or broken, so the changes include a rearrangement of the stack; the far atoms' levels scatter by up to 0.34 eV about the model of its charge (34% of a shift of 1 eV), so the correction and line-up that all its values share are less sure. ", "With the defect in charge +1, O113 lies 2.0 Å from its own site in the clean stack; 8 bonds beyond the defect's own atoms have formed or broken, so the changes include a rearrangement of the stack.", "With the defect in charge −1, 5 bonds beyond the defect's own atoms have formed or broken, so the changes include a rearrangement of the stack.", "No value is given where it wasn't run, as r²SCAN's hole had drawn electrons into an empty level. That is so in HSE06 for N246 in charge +5.", "No value is given where the hole pulls an empty level under the filled ones, and draws electrons into it, which sudden photoemission need not do. That is so in r²SCAN and PBEsol for N246 in charge +5 and O113 in charge +5.", "No value is given where the far atoms' levels don't move as a lone hole would move them, so that its images can't be removed. That is so in PBEsol for Zn44 in charge +5 and Ga19 in charge +5.", "No value is given where a run didn't converge or gave no result. That is so in HSE06 for O113 in charge +5."], "conventions": "A shift is positive where the binding energy is higher, and counts from a layer's mean line in the clean stack: Zn 2p, Ga 2p and O 1s from that of the amorphous InGaZnO₄. A mean line is that of the layer's regular inner atoms, with their mean initial state and the mean screening of up to three of them. A shift's initial-state part is that of the core's Kohn–Sham level in the ground state, and its final-state part is the rest, which comes from how the hole is screened. Each binding energy is calculated as a difference from the same line in a gas, and put on an absolute scale by the measured N 1s at 405.56 eV in NH₃ (as given in Huang, J. Chem. Theory Comput., 20, 7990, 2024), Zn 2p₃/₂ at 1029.1 eV in Zn (as given in J. Chem. Phys., 68, 696, 1978) and O 1s at 539.9 eV in H₂O (as given in Huang, J. Chem. Theory Comput., 20, 7990, 2024). A shift uses no measured value. The valence edge of amorphous InGaZnO₄ is its bulk's, at the layer's middle in the clean stack, in each functional's own bands, and a crystal's includes spin–orbit coupling. Its distance from this cell's last filled level is our DFT code's, with r²SCAN's for PBEsol. A measurement from the Fermi level is higher by that level's height over the edge. An IAO charge is an atom's charge in our DFT code's intrinsic atomic orbitals, in HSE06, without the hole. Atoms keep their numbers in the clean stack. A depth counts from the plane that divides two layers, which an interface's own atoms can lie on either side of. Interface 1 is amorphous InGaZnO₄ under amorphous SiO₂. Interface 2 is amorphous InGaZnO₄ over amorphous SiO₂. Added atoms follow the last. A change is an atom's binding energy with the defect, less its own in the clean stack. Places in Å count from the defect's centre, with z across the layers. In the model of the images the defect is three Gaussian charges of either sign, at that centre and 4 Å above and below it, which add up to its own and are fitted to the far atoms' levels.", "mean_lines_of_the_clean_stack": [{"line": "Ga 2p", "layer": "amorphous InGaZnO₄", "inner_atoms": 17, "of_which_a_hole_counts_in_the_mean": 3, "shift_eV": "the zero", "Ga 2p binding energy from the valence edge of amorphous InGaZnO₄, less that of gaseous GaCl₃ from the vacuum, eV": {"HSE06": -11.16, "r²SCAN": -10.4, "PBEsol": -10.15}, "standard_deviation_of_their_initial_state_shifts_in_PBEsol_eV": 0.17, "slope_of_the_layer's_initial_state_shifts_along_z_in_PBEsol_eV_per_nm": -0.07, "part of the line that is screening by the other layers, in the continuum model, eV": 0.05}, {"line": "Zn 2p", "layer": "amorphous InGaZnO₄", "inner_atoms": 10, "of_which_a_hole_counts_in_the_mean": 3, "shift_eV": "the zero", "Zn 2p₃/₂ binding energy from the valence edge of amorphous InGaZnO₄, eV": {"HSE06": 1018.98, "r²SCAN": 1019.67, "PBEsol": 1019.78}, "standard_deviation_of_their_initial_state_shifts_in_PBEsol_eV": 0.25, "slope_of_the_layer's_initial_state_shifts_along_z_in_PBEsol_eV_per_nm": -0.07, "part of the line that is screening by the other layers, in the continuum model, eV": 0.05}, {"line": "O 1s", "layer": "amorphous InGaZnO₄", "inner_atoms": 46, "of_which_a_hole_counts_in_the_mean": 3, "shift_eV": "the zero", "O 1s binding energy from the valence edge of amorphous InGaZnO₄, eV": {"HSE06": 527.93, "r²SCAN": 528.75, "PBEsol": 529.07}, "standard_deviation_of_their_initial_state_shifts_in_PBEsol_eV": 0.33, "slope_of_the_layer's_initial_state_shifts_along_z_in_PBEsol_eV_per_nm": -0.07, "part of the line that is screening by the other layers, in the continuum model, eV": 0.04}, {"line": "O 1s", "layer": "amorphous SiO₂", "inner_atoms": 34, "of_which_a_hole_counts_in_the_mean": 3, "shift_eV": {"HSE06": 1.82, "r²SCAN": 1.83, "PBEsol": 1.73}, "O 1s binding energy from the valence edge of amorphous InGaZnO₄, eV": {"HSE06": 529.75, "r²SCAN": 530.58, "PBEsol": 530.8}, "standard_deviation_of_their_initial_state_shifts_in_PBEsol_eV": 0.21, "slope_of_the_layer's_initial_state_shifts_along_z_in_PBEsol_eV_per_nm": -0.48, "part of the line that is screening by the other layers, in the continuum model, eV": -0.09}], "the_same_atoms_in_the_clean_stack": [{"atom": "Zn44", "place": "1.4 Å into the amorphous InGaZnO₄ from interface 1", "bonds_angstrom": {"O224": 1.907, "O106": 1.925, "O186": 1.97, "O234": 2.048}, "iao_charge": 1.53, "Zn 2p shift, eV": {"HSE06": 0.39, "r²SCAN": 0.35, "PBEsol": 0.36}, "parts_of_PBEsol's_shift_eV": {"initial_state": 0.2, "final_state": 0.16}}, {"atom": "Ga19", "place": "4.1 Å into the amorphous InGaZnO₄ from interface 1", "bonds_angstrom": {"O107": 1.843, "O106": 1.85, "O127": 1.855, "O202": 1.855}, "iao_charge": 1.09, "Ga 2p shift, eV": {"HSE06": -0.06, "r²SCAN": -0.06, "PBEsol": -0.03}, "parts_of_PBEsol's_shift_eV": {"initial_state": -0.03, "final_state": 0.0}}, {"atom": "O113", "place": "1.8 Å into the amorphous InGaZnO₄ from interface 1", "bonds_angstrom": {"Ga6": 1.876, "Ga17": 1.918, "In28": 2.159, "Zn58": 2.268}, "iao_charge": -0.85, "O 1s shift, eV": {"HSE06": 0.5, "r²SCAN": 0.47, "PBEsol": 0.45}, "parts_of_PBEsol's_shift_eV": {"initial_state": 0.31, "final_state": 0.14}}], "with_the_defect": [{"charge": "+5", "net_spin_moment_mu_B": 0, "Fermi levels at which our DFT code's HSE06 has it lowest of the charges that stayed at the defect, in eV over the valence edge of amorphous InGaZnO₄ where that layer comes nearest, in a gap of 2.62 eV": [0.0], "place": "2.8 Å into the amorphous InGaZnO₄ from interface 1", "new_bonds_angstrom": {"Ga3–O73": 1.98, "Ga6–O202": 1.92, "Ga7–O228": 1.87, "Ga17–O222": 2.0, "Ga19–O89": 1.84, "Ga19–O126": 1.95, "In23–O111": 2.21, "In24–O212": 2.27, "In26–O236": 2.22, "In28–O183": 2.14, "In29–O98": 2.38, "In33–N246": 2.32, "Zn44–O113": 2.21, "Zn46–O88": 2.16, "Zn48–O63": 1.96, "Zn53–O92": 2.13, "Zn59–O77": 2.2, "Zn59–O131": 2.2, "O113–N246": 1.24, "O127–N246": 1.23}, "broken_bonds_angstrom": {"Ga2–O84": 2.43, "Ga3–O127": 4.18, "Ga6–O113": 3.01, "Ga7–O111": 3.29, "Ga12–O127": 2.77, "Ga17–O113": 3.65, "In23–O183": 4.02, "In24–O77": 3.14, "In25–O110": 2.95, "In26–O115": 2.61, "In28–O113": 3.46, "In34–O183": 3.47, "Zn42–O236": 3.0, "Zn45–O63": 3.27, "Zn46–O228": 2.74, "Zn48–O89": 3.0, "Zn48–O107": 3.26, "Zn50–O135": 2.91, "Zn53–O73": 3.83, "Zn54–O228": 3.2, "Zn58–O113": 5.55, "Zn59–O86": 2.81}, "atoms_with_a_hole": [{"atom": "N246", "which": "added", "place": "2.8 Å into the amorphous InGaZnO₄ from interface 1", "bonds_angstrom": {"O127": 1.226, "O113": 1.238, "In33": 2.324}, "bond_angles_degrees": [112, 118, 129], "iao_charge": 0.35}, {"atom": "Zn44", "which": "2.7 Å from the defect's centre", "place": "1.2 Å into the amorphous InGaZnO₄ from interface 1", "bonds_angstrom": {"O224": 1.856, "O186": 1.907, "O234": 2.056, "O113": 2.209}, "iao_charge": 1.54, "Zn 2p shift, eV": {"HSE06": 2.3, "r²SCAN": 2.22}, "change_eV": {"HSE06": 1.91, "r²SCAN": 1.86}}, {"atom": "Ga19", "which": "2.7 Å from the defect's centre", "place": "4.7 Å into the amorphous InGaZnO₄ from interface 1", "bonds_angstrom": {"O107": 1.786, "O89": 1.836, "O126": 1.948, "O202": 1.977, "O127": 2.158}, "iao_charge": 1.05, "Ga 2p shift, eV": {"HSE06": 1.47, "r²SCAN": 1.37}, "change_eV": {"HSE06": 1.53, "r²SCAN": 1.43}}, {"atom": "O113", "which": "bonded to the added N", "place": "2.4 Å into the amorphous InGaZnO₄ from interface 1", "bonds_angstrom": {"N246": 1.238, "Zn44": 2.209}, "bond_angles_degrees": [99], "iao_charge": -0.4}], "near_atoms_angstrom": {"N246": [0.0, 0.0, 0.0], "O127": [-0.09, 0.23, -1.2], "O113": [-0.62, -0.97, 0.45], "In33": [0.77, 1.4, 1.69], "Zn44": [1.0, -1.92, 1.61], "Ga19": [-1.61, -1.15, -1.87], "O122": [1.9, 1.99, -0.14], "O202": [-2.68, 0.22, -0.92], "O78": [-0.8, 2.66, 0.8], "O186": [1.9, -0.37, 2.26], "O86": [2.71, -0.9, -0.93], "Ga12": [2.59, 0.89, -1.48], "O107": [-0.32, -2.3, -2.32], "Ga17": [-2.58, 2.08, 0.01], "O234": [1.14, -3.17, -0.01], "O241": [-0.73, 0.98, 3.16], "O126": [-2.56, -2.54, -0.87]}, "PBEsol's initial-state changes of the near atoms' lines, with no hole, eV": {"O127 1s": 3.97, "O113 1s": 3.46, "In33 3d": 1.54, "Zn44 2p": 1.81, "Ga19 2p": 1.4, "O122 1s": 1.18, "O202 1s": 1.72, "O78 1s": 1.55, "O186 1s": 1.75, "O86 1s": 0.55, "Ga12 2p": 1.27, "O107 1s": 0.92, "Ga17 2p": 1.65, "O234 1s": 0.98, "O241 1s": 1.03, "O126 1s": 2.05}}, {"charge": "+1", "net_spin_moment_mu_B": 0, "Fermi levels at which our DFT code's HSE06 has it lowest of the charges that stayed at the defect, in eV over the valence edge of amorphous InGaZnO₄ where that layer comes nearest, in a gap of 2.62 eV": [1.49, 2.07], "place": "2.2 Å into the amorphous InGaZnO₄ from interface 1", "new_bonds_angstrom": {"Ga6–O202": 2.14, "Ga17–O222": 2.23, "Ga19–N246": 1.91, "In28–O183": 2.19, "In33–N246": 2.17, "Zn44–N246": 1.96, "Zn59–O131": 2.26, "O113–N246": 1.45}, "broken_bonds_angstrom": {"Ga17–O113": 3.33, "In23–O183": 3.76, "In34–O183": 3.42, "Zn58–O113": 4.39}, "atoms_with_a_hole": [{"atom": "N246", "which": "added", "place": "2.2 Å into the amorphous InGaZnO₄ from interface 1", "bonds_angstrom": {"O113": 1.452, "Ga19": 1.907, "Zn44": 1.962, "In33": 2.174}, "iao_charge": -0.71, "N 1s binding energy from the valence edge of amorphous InGaZnO₄, eV": {"HSE06": 396.23, "r²SCAN": 396.91, "PBEsol": 397.33}}, {"atom": "Zn44", "which": "bonded to the added N", "place": "1.3 Å into the amorphous InGaZnO₄ from interface 1", "bonds_angstrom": {"O224": 1.897, "N246": 1.962, "O186": 1.97, "O234": 2.111}, "iao_charge": 1.53, "Zn 2p shift, eV": {"HSE06": 0.51, "r²SCAN": 0.48, "PBEsol": 0.48}, "parts_of_PBEsol's_shift_eV": {"initial_state": 0.5, "final_state": -0.02}, "change_eV": {"HSE06": 0.11, "r²SCAN": 0.12, "PBEsol": 0.12}, "parts_of_PBEsol's_change_eV": {"initial_state": 0.31, "final_state": -0.19}}, {"atom": "Ga19", "which": "bonded to the added N", "place": "4.1 Å into the amorphous InGaZnO₄ from interface 1", "bonds_angstrom": {"O127": 1.824, "O107": 1.854, "N246": 1.907, "O202": 1.963}, "iao_charge": 1.02, "Ga 2p shift, eV": {"HSE06": 0.34, "r²SCAN": 0.32, "PBEsol": 0.32}, "parts_of_PBEsol's_shift_eV": {"initial_state": 0.58, "final_state": -0.26}, "change_eV": {"HSE06": 0.41, "r²SCAN": 0.37, "PBEsol": 0.35}, "parts_of_PBEsol's_change_eV": {"initial_state": 0.61, "final_state": -0.26}}, {"atom": "O113", "which": "bonded to the added N", "place": "1.6 Å into the amorphous InGaZnO₄ from interface 1", "bonds_angstrom": {"N246": 1.452, "Ga6": 1.969, "In28": 2.135}, "bond_angles_degrees": [95, 122, 131], "iao_charge": -0.54, "O 1s shift, eV": {"HSE06": 1.36, "PBEsol": 1.32}, "parts_of_PBEsol's_shift_eV": {"initial_state": 0.97, "final_state": 0.35}, "change_eV": {"HSE06": 0.86, "r²SCAN": 0.87, "PBEsol": 0.87}, "parts_of_PBEsol's_change_eV": {"initial_state": 0.66, "final_state": 0.21}}], "near_atoms_angstrom": {"N246": [0.0, 0.0, 0.0], "O113": [-1.26, -0.32, 0.64], "Ga19": [-0.27, -0.05, -1.89], "Zn44": [1.16, -1.31, 0.88], "In33": [0.86, 1.71, 1.03], "O202": [-2.05, 0.74, -1.7], "O186": [2.21, 0.08, 1.81], "Ga6": [-2.88, -0.76, -0.4], "O127": [1.2, 0.59, -2.76], "O234": [1.53, -2.64, -0.72], "O122": [1.97, 2.4, -0.65], "O241": [-0.46, 1.62, 2.69], "O78": [-0.59, 3.17, 0.15], "In28": [-2.3, 0.61, 2.25], "O107": [-0.53, -1.63, -2.82], "O224": [0.5, -2.87, 1.73], "O126": [-2.29, -2.39, -0.97]}, "PBEsol's initial-state changes of the near atoms' lines, with no hole, eV": {"O113 1s": 0.66, "Ga19 2p": 0.61, "Zn44 2p": 0.31, "In33 3d": -0.01, "O202 1s": 1.02, "O186 1s": 0.02, "Ga6 2p": 0.4, "O127 1s": 0.31, "O234 1s": 0.28, "O122 1s": 0.18, "O241 1s": -0.24, "O78 1s": 0.34, "In28 3d": -0.33, "O107 1s": 0.42, "O224 1s": 0.21, "O126 1s": 0.2}}, {"charge": "−1", "net_spin_moment_mu_B": 0, "Fermi levels at which our DFT code's HSE06 has it lowest of the charges that stayed at the defect, in eV over the valence edge of amorphous InGaZnO₄ where that layer comes nearest, in a gap of 2.62 eV": [2.08, 2.62], "place": "2.2 Å into the amorphous InGaZnO₄ from interface 1", "new_bonds_angstrom": {"Ga6–N246": 1.95, "Ga19–N246": 1.91, "In33–N246": 2.17, "Zn44–N246": 1.95, "Zn59–O89": 2.21, "Zn59–O131": 1.96}, "broken_bonds_angstrom": {"Ga6–O131": 3.25, "Zn59–O86": 3.03, "Zn59–O109": 2.9}, "atoms_with_a_hole": [{"atom": "N246", "which": "added", "place": "2.2 Å into the amorphous InGaZnO₄ from interface 1", "bonds_angstrom": {"Ga19": 1.914, "Zn44": 1.953, "Ga6": 1.954, "In33": 2.17}, "iao_charge": -1.12, "N 1s binding energy from the valence edge of amorphous InGaZnO₄, eV": {"HSE06": 394.1, "r²SCAN": 394.8, "PBEsol": 395.3}}, {"atom": "Zn44", "which": "bonded to the added N", "place": "1.4 Å into the amorphous InGaZnO₄ from interface 1", "bonds_angstrom": {"O224": 1.928, "N246": 1.953, "O186": 1.979, "O234": 2.092}, "iao_charge": 1.52, "Zn 2p shift, eV": {"HSE06": -0.2, "r²SCAN": -0.2, "PBEsol": -0.16}, "parts_of_PBEsol's_shift_eV": {"initial_state": -0.15, "final_state": -0.01}, "change_eV": {"HSE06": -0.59, "r²SCAN": -0.56, "PBEsol": -0.51}, "parts_of_PBEsol's_change_eV": {"initial_state": -0.35, "final_state": -0.16}}, {"atom": "Ga19", "which": "bonded to the added N", "place": "4.1 Å into the amorphous InGaZnO₄ from interface 1", "bonds_angstrom": {"O127": 1.823, "O107": 1.864, "O202": 1.886, "N246": 1.914}, "iao_charge": 1.0, "Ga 2p shift, eV": {"HSE06": -0.55, "r²SCAN": -0.52, "PBEsol": -0.44}, "parts_of_PBEsol's_shift_eV": {"initial_state": -0.25, "final_state": -0.19}, "change_eV": {"HSE06": -0.49, "r²SCAN": -0.46, "PBEsol": -0.42}, "parts_of_PBEsol's_change_eV": {"initial_state": -0.23, "final_state": -0.19}}, {"atom": "O113", "which": "2.9 Å from the defect's centre", "place": "1.7 Å into the amorphous InGaZnO₄ from interface 1", "bonds_angstrom": {"Ga17": 1.901, "Ga6": 1.936, "In28": 2.166, "Zn58": 2.282}, "iao_charge": -0.87, "O 1s shift, eV": {"HSE06": -0.18, "r²SCAN": -0.19, "PBEsol": -0.17}, "parts_of_PBEsol's_shift_eV": {"initial_state": -0.25, "final_state": 0.08}, "change_eV": {"HSE06": -0.68, "r²SCAN": -0.66, "PBEsol": -0.62}, "parts_of_PBEsol's_change_eV": {"initial_state": -0.56, "final_state": -0.06}}], "near_atoms_angstrom": {"N246": [0.0, 0.0, 0.0], "Ga19": [0.0, 0.09, -1.91], "Zn44": [1.26, -1.24, 0.83], "Ga6": [-1.85, -0.62, 0.11], "In33": [0.92, 1.72, 0.95], "O202": [-1.53, 1.19, -2.0], "O113": [-2.66, 1.1, 0.5], "O186": [2.44, 0.04, 1.79], "O126": [-2.01, -2.1, -0.9], "O234": [1.65, -2.58, -0.73], "O241": [-0.41, 1.69, 2.69], "O107": [-0.35, -1.49, -2.84], "O127": [1.45, 0.73, -2.82], "Ga17": [-2.01, 2.48, -0.63], "O78": [-0.41, 3.27, 0.07], "O224": [0.54, -2.8, 1.7], "O122": [2.14, 2.49, -0.61]}, "PBEsol's initial-state changes of the near atoms' lines, with no hole, eV": {"Ga19 2p": -0.23, "Zn44 2p": -0.35, "Ga6 2p": -0.19, "In33 3d": -0.23, "O202 1s": -0.31, "O113 1s": -0.56, "O186 1s": -0.53, "O126 1s": -0.15, "O234 1s": -0.34, "O241 1s": -0.41, "O107 1s": -0.17, "O127 1s": -0.31, "Ga17 2p": -0.29, "O78 1s": -0.31, "O224 1s": -0.42, "O122 1s": -0.31}}], "agreement_of_the_functionals_on_the_changes": {"margin": 0.1, "all methods": {"on_each_atom's_sign": {"agree": 8, "disagree": 0}, "on_each_pair's_order": {"agree": 26, "disagree": 0, "too_close_to_tell": 2}}, "r²SCAN against HSE06": {"on_each_atom's_sign": {"agree": 8, "disagree": 0}, "on_each_pair's_order": {"agree": 26, "disagree": 0, "too_close_to_tell": 2}, "mean_difference": -0.0112, "mean_absolute_difference_as_percent_of_the_mean_size": 4.4, "mean_absolute_difference_in_changes_between_atoms_as_percent_of_their_mean_size": 4.5}, "PBEsol against HSE06": {"on_each_atom's_sign": {"agree": 6, "disagree": 0}, "on_each_pair's_order": {"agree": 13, "disagree": 0, "too_close_to_tell": 2}, "mean_difference": 0.0283, "mean_absolute_difference_as_percent_of_the_mean_size": 9.2, "mean_absolute_difference_in_changes_between_atoms_as_percent_of_their_mean_size": 8.2}}, "median minutes for one hole on 32 CPUs, with each functional starting from the last one's orbitals": {"PBEsol": 6.8, "r²SCAN": 6.7, "HSE06": 63.0}, "run_times": ["single points of the ground state in VASP, in PBEsol, then r²SCAN, then HSE06, 4 runs (245 atoms): 4,567 to 7,198 s each on 32 vCPUs (AMD EPYC, Intel Xeon).", "single points with a core hole in VASP, in PBEsol, then r²SCAN, then HSE06, 26 runs (245 atoms): 3,062 to 11,870 s each on 32 vCPUs (AMD EPYC, Intel Xeon).", "single points with a core hole in VASP, in PBEsol, then r²SCAN (245 atoms): 7,291 s on 32 vCPUs (Intel Xeon)."]}